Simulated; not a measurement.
{"formula": "Sr3Ni4Sn4", "space_group": "Immm", "property": "plasma frequency and Fermi velocity", "method": {"name": "r²SCAN", "program": "The DFT code and BoltzTraP2 26.3.1", "known_error": "In our tests on 28 metals, its plasma frequencies missed the measured ones by 13% in the median and were mostly too high, most of all in the magnets Fe and FeSn, at 1.7 and 2.6 times the measured."}, "notes": ["BoltzTraP2 interpolated the bands from 1013 irreducible k-points. The sums over the Fermi surface are at 300 K, without spin–orbit coupling. The plasma frequency is Drude's, unscreened. All electrons are taken to have one mean free path λ, which isn't calculated. Correlations that make electrons heavier are left out."], "caution": "The crystal's structure or ground state is in some doubt; see the notes after the results.", "values": {"plasma_frequency_eV": 3.45, "rms_fermi_velocity_1e5_m_per_s": 4.07, "resistivity_times_mean_free_path_1e-16_ohm_m2": 17.9, "lowest_plasma_frequency_eV": 2.15, "highest_plasma_frequency_eV": 4.25, "resistivity_times_mean_free_path_along_best_axis_1e-16_ohm_m2": 12.4, "resistivity_times_mean_free_path_along_worst_axis_1e-16_ohm_m2": 51.3}, "structure": {"cell": {"a": 4.443, "b": 4.595, "c": 25.491}, "sites": [["Sr", "2a", 0, 0, 0], ["Sr", "4j", 0.5, 0, 0.1521], ["Ni", "4i", 0, 0, 0.2474], ["Ni", "4j", 0.5, 0, 0.3969], ["Sn", "4i", 0, 0, 0.4435], ["Sn", "4j", 0.5, 0, 0.2967]], "relaxed_in": "r²SCAN", "starting_structure": "a guess, made by putting other elements into a known structure and scaling its cell"}, "ground_state": {"method": "r²SCAN", "program": "dft", "energy_above_hull_meV_per_atom": 92, "magnetic_order": "none"}, "notes_on_the_results": {"notes": ["The plasma frequency is 4.25 eV along a, 3.61 along b and 2.15 along c, with a root mean square of 3.45. On their own k-mesh, these sums have 0.65 states per eV and atom at the Fermi level.", "The resistivity times λ is 12.4 × 10⁻¹⁶ Ω m² along a, 14.7 along b and 51.3 along c, with a harmonic mean of 17.9.", "The remaining notes are on the crystal's structure and ground state.", "Another structure of this formula, one from Alexandria in space group I-43m, lies 42 meV per atom below the crystal."]}, "run_times": {"this_property": ["r²SCAN single point with band energies, 7 runs (11 atoms, 200 k-points): from 15 s (bands at 320 k-points) to 98 s (bands at 1,013 k-points) on 16 vCPUs, summing to 4.3 min.", "BoltzTraP2, band interpolation and Boltzmann transport, 4 runs (11 atoms, 9 bands): from 3 s (67 irreducible k-points) to 8 s (1,013 irreducible k-points) on 4 vCPUs (AMD EPYC), summing to 18 s.", "Together these used 69 vCPU-minutes."]}}